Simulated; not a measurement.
{"formula": "CsPtH2F8", "space_group": "P-1", "property": "relaxed structure and formation energy", "method": {"name": "r²SCAN", "program": "our DFT code", "known_error": "On oxides and halides in our tests, it missed measured formation enthalpies by 0.07 eV per atom and volumes by 1% on average. Its competing phases and elements may have used any of our builds. Put on one zero, their energies agreed within 0.13 meV per atom in nine of ten, but about one magnetic run in fifty ended in another state."}, "notes": ["The values with spin–orbit coupling rest on a further run, with no atom moved and the spins started along c. All the others leave it out. In our tests on six compounds, our DFT code and VASP differed by 0.01 eV per atom on average in the coupling's effect on the formation energy.", "The hull is built from a list of measured and predicted phases of these elements, in the same method. Most of those were relaxed by a learned potential and then loosely by DFT, which in a few left the potential's cell as it was.", "In our tests the cohesive energies of 22 transition metals missed by 0.4 eV per atom on average, and a compound carries its elements' errors in proportion.", "A label such as F1 counts that element's sites, in the structure's order.", "The crystal's structure is within 0.1 Å of space group C2/m.", "The formation energy is relative to bcc Cs, fcc Pt, H₂ molecules and F₂ molecules.", "Our list of phases has no other structure of this formula, so none was compared.", "Its gap is called direct or indirect in the zone of the magnetic cell, which is twice as large as the crystal's primitive cell and folds its bands.", "The magnetic orders were compared without spin–orbit coupling, which is strong on Pt, and can change which is lowest.", "r²SCAN can choose the wrong magnetic order, or give one to a crystal that really has none."], "caution": "Some of these results are doubtful; see the notes after them.", "structure": {"cell": {"a": 5.282, "b": 5.295, "c": 8.287, "alpha": 77.08, "beta": 77.45, "gamma": 62.01}, "sites": [["Cs", "1a", 0, 0, 0], ["Pt", "1b", 0, 0, 0.5], ["H", "2i", 0.2876, 0.2871, 0.2481], ["F", "2i", 0.2206, 0.2211, 0.4363], ["F", "2i", 0.2357, 0.7551, 0.6651], ["F", "2i", 0.2457, 0.7644, 0.3371], ["F", "2i", 0.3165, 0.317, 0.1279]], "relaxed_in": "r²SCAN", "before_relaxation": {"source": "a calculated one from the Alexandria database", "space_group": "P-1", "cell": {"a": 4.965, "b": 5.203, "c": 8.385, "alpha": 79.77, "beta": 79.69, "gamma": 74.73}, "sites": [["Cs", "1a", 0, 0, 0], ["Pt", "1b", 0, 0, 0.5], ["H", "2i", 0.2761, 0.3487, 0.2488], ["F", "2i", 0.2057, 0.2814, 0.4395], ["F", "2i", 0.2323, 0.8223, 0.667], ["F", "2i", 0.2583, 0.807, 0.3369], ["F", "2i", 0.2978, 0.3757, 0.1297]]}}, "values": {"formation_energy_eV_per_atom": -1.83, "energy_above_hull_meV_per_atom": 17, "cohesive_energy_eV_per_atom": 3.34, "band_gap_eV": 0.28, "gap_is_direct": true, "least_direct_gap_eV": 0.28, "density_g_per_cm3": 4.05, "volume_Å3_per_atom": 16.48, "magnetic_order": "antiferromagnetic", "kind_of_order_is_decided_in_this_method": true, "net_moment_μB_per_formula_unit": 0.0, "formation_energy_with_spin_orbit_eV_per_atom": -1.854, "band_gap_with_spin_orbit_eV": 0.35, "dimensions_of_bonding": 3, "is_polar": false, "nearest_neighbours_Å": {"H–F": 0.96, "Pt–F": 1.88, "Cs–F": 3.09}, "neighbours": {"Cs": "10 F at 3.09 to 3.31 Å", "Pt": "6 F (4 at 1.88 and 2 at 1.93 Å) [PtF₆ octahedron]", "H": "1 F at 0.96 Å, facing 1 F at 1.52 Å (F–H···F 173°)", "F1": "1 H at 1.52 Å (bonded to another atom) and 1 Pt at 1.93 Å", "F2 and F3": "1 Pt at 1.88 Å and 1 Cs at 3.09 Å", "F4": "1 H at 0.96 Å and 3 Cs (1 at 3.22, 1 at 3.23 and 1 at 3.31 Å)"}, "lowest_mixture_of_other_formulas": [{"formula": "CsPtF6", "space_group": "R-3m", "share_of_atoms": 0.667, "formation_energy_eV_per_atom": -1.948, "structure_is_from": "Alexandria"}, {"formula": "HF", "space_group": "Cmc2_1", "share_of_atoms": 0.333, "formation_energy_eV_per_atom": -1.647, "structure_is_from": "our own calculations"}], "energy_above_that_mixture_meV_per_atom": 17}, "notes_on_the_results": {"notes": ["DFT reaches this structure both by itself and after a learned potential has taken the relaxation's first steps. No distortion of lower symmetry was looked for, except any that an order of spins or orbitals brings, so the crystal may be unstable against one.", "Spin–orbit coupling changes the gap by at most a third, and on average narrows the direct gaps by under a third of the least one, so the bands are taken not to be inverted by it.", "Without a U, the gap in r²SCAN of a compound with moments on an open d shell can be several times too narrow."]}, "run_times": {"relaxation_and_ground_state": ["The learned potential PET-MAD, first guess at the structure, which DFT may not use (12 atoms): 17 s on 4 vCPUs (AMD EPYC).", "Our DFT code, r²SCAN single point, 3 runs (12 atoms): from 15 s (108 k-points, light settings) to 24 s (60 k-points, spin-polarised) on 4 vCPUs (Intel Xeon), summing to 62 s.", "Our DFT code, r²SCAN single point, 19 runs (spin-polarised): from 6 s (12 atoms, 108 k-points, light settings) to 75 s (24 atoms, 250 k-points) on 16 vCPUs, summing to 5.1 min.", "Our DFT code, r²SCAN relaxation, 12 runs: from 11 s (12 atoms, 75 k-points, spin-polarised, 2 steps) to 84 s (12 atoms, 224 k-points, spin-polarised, 10 steps) on 16 vCPUs (Intel Xeon), summing to 7.2 min.", "Our DFT code, r²SCAN single point with band energies, 3 runs (24 atoms, spin-polarised): from 15 s (36 k-points, bands at 13 k-points) to 87 s (250 k-points, bands at 186 k-points) on 16 vCPUs (Intel Xeon), summing to 2.6 min.", "Our DFT code, r²SCAN+SOC single point with band energies, 2 runs (24 atoms, 36 k-points): 61 s (with a search for the band edges over many further k-points) and 68 s (bands at 13 k-points) on 16 vCPUs (Intel Xeon).", "Together these used 4.6 vCPU-hours."]}}